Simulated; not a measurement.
{"formula": "TlPrTe2", "space_group": "R-3m", "property": "lattice thermal conductivity", "of": {"temperature_K": 300}, "method": {"name": "the phonons' Boltzmann equation with three-phonon, four-phonon and isotope scattering, and wave-like tunnelling between branches, on forces from r²SCAN+rVV10", "program": "Our DFT code, phono3py 4.13 and FourPhonon 1.3, with our own scripts for the force constants", "known_error": "In our test of r²SCAN near 300 K on 44 crystals that are bonded in three dimensions, it lay typically 13% above single crystals' measured values and 50% above polycrystals', and one in ten was off by a factor of 2."}, "notes": ["The crystal is taken as perfectly ordered, and any mixing of its elements on one kind of site, as in a solid solution, would usually lower the conductivity, and greatly if their masses differ widely.", "The conductivity is a mean over directions, for the perfect lattice as it is at 0 K, whether or not that survives to this temperature.", "The force constants were fitted to the forces in 108 randomly displaced supercells, with Born charges found by perturbation theory in our DFT code with r²SCAN.", "The strongest bonds set the cubic forces' share, which says little of a loosely held atom.", "The carriers' medians are weighted by the heat that each mode carries, and that of the free path needn't be the product of the other two. These medians follow whichever modes still carry the heat, so more scattering can raise them.", "Branches are counted from the lowest at each wavevector.", "The phonons' mesh has 3,969 wavevectors, and a listed mode's share of the heat is that of all its equivalent wavevectors together. The modes nearest Γ also stand for the longer waves that the mesh misses, so their shares, and those of the lowest frequencies, depend on the mesh. The four-phonon rates are sampled at random, so the lifetime and share of a mode that is scattered mostly that way can be far off.", "Tunnelling between branches is in the conductivity, and is left out of the shares of the heat and of the medians.", "The 4f levels of Pr, which scatter phonons and hold heat in a real crystal, are left out.", "Wavevectors q are in the reciprocal axes of the conventional cell.", "The vibrations are calculated without spin–orbit coupling, which can shift them with such heavy atoms.", "Our tests of these vibrations against measurement had no crystal with a partly filled 4f shell in the core.", "The remaining notes are on the crystal's structure and ground state.", "Pr is calculated as trivalent, with its 4f electrons held in the core, so their moment and levels are left out. Its PAW file is pslibrary's, regenerated with an added f projector that was set by agreement with VASP.", "Without spin–orbit coupling, a narrow gap in r²SCAN+rVV10 of a compound of Sb, Te, Hg or Tl can be too wide as well as too narrow.", "With spin–orbit coupling a gap in r²SCAN+rVV10 is usually too narrow, so it needn't be nearer the real one than the gap without.", "The ground state's values with spin–orbit coupling are our DFT code's without it, plus the changes that VASP finds in r²SCAN, since our DFT code can't add it with our PAW files that hold 4f electrons in the core."], "caution": "The crystal's structure or ground state is in some doubt; see the notes after the results.", "values": {"conductivity_W_per_m_K": 1.2, "conductivity_by_axis_W_per_m_K": {"a": 1.3, "b": 1.3, "c": 1.1}, "isotopically_pure_conductivity_W_per_m_K": 1.2, "conductivity_in_100_nm_grains_W_per_m_K": 0.94, "conductivity_by_axis_within_one_100_nm_grain_W_per_m_K": {"a": 1.0, "b": 1.0, "c": 0.74}, "frequency_below_which_heat_is_carried_in_100_nm_grains_cm-1": {"50%": 31, "90%": 118}, "percent_of_heat_by_the_lowest_three_branches_in_100_nm_grains": 69, "lattice_thermal_diffusivity_mm2_per_s": 1.1, "isochoric_heat_capacity_MJ_per_m3_K": 1.12, "heat_carriers": {"median_free_path_nm": 17, "median_speed_km_per_s": 1.4, "median_lifetime_ps": 11, "percent_of_heat_capacity_that_carries_half_the_heat": 2.0}, "frequency_below_which_heat_is_carried_cm-1": {"50%": 27, "90%": 107}, "percent_of_heat_by_frequency_cm-1": {"0 to 20": 33, "20 to 40": 41, "40 to 60": 7, "60 to 80": 7, "80 to 100": 1, "100 to 120": 3, "120 to 140": 6, "over 140": 1}, "percent_of_heat_by_branch": {"1": 37, "2": 25, "3": 14, "4": 2, "5": 6, "6": 4, "7 to 12": 11}, "modes_that_carry_the_most_heat": [{"branch": 1, "at": "q = (0, 1/21, 1/3)", "equivalent_wavevectors": 6, "frequency_cm-1": 9, "speed_km_per_s": 1.5, "lifetime_ps": 260, "percent_of_heat": 3.6}, {"branch": 2, "at": "q = (1/21, 0, 1/3)", "equivalent_wavevectors": 6, "frequency_cm-1": 9, "speed_km_per_s": 1.8, "lifetime_ps": 180, "percent_of_heat": 3.5}, {"branch": 3, "at": "q = (1/21, 0, 0)", "equivalent_wavevectors": 6, "frequency_cm-1": 12, "speed_km_per_s": 3.2, "lifetime_ps": 44, "percent_of_heat": 2.8}, {"branch": 1, "at": "q = (1/21, 0, 0)", "equivalent_wavevectors": 6, "frequency_cm-1": 7, "speed_km_per_s": 2.0, "lifetime_ps": 86, "percent_of_heat": 2.1}, {"branch": 3, "at": "q = (0, 0, 1/3)", "equivalent_wavevectors": 2, "frequency_cm-1": 12, "speed_km_per_s": 2.7, "lifetime_ps": 93, "percent_of_heat": 1.8}, {"branch": 2, "at": "q = (1/21, 0, 0)", "equivalent_wavevectors": 6, "frequency_cm-1": 7, "speed_km_per_s": 2.1, "lifetime_ps": 57, "percent_of_heat": 1.6}, {"branch": 1, "at": "q = (1/21, 1/21, 0)", "equivalent_wavevectors": 6, "frequency_cm-1": 9, "speed_km_per_s": 1.2, "lifetime_ps": 210, "percent_of_heat": 1.6}, {"branch": 1, "at": "q = (1/21, 0, 1/3)", "equivalent_wavevectors": 6, "frequency_cm-1": 9, "speed_km_per_s": 1.5, "lifetime_ps": 110, "percent_of_heat": 1.5}], "heat_capacity_weighted_anharmonic_linewidth_percent_of_frequency": 3.4, "cubic_forces_at_classical_thermal_displacements_percent_of_harmonic": 23, "four_phonon_percent_of_heat_carrying_phonons_scattering": 17, "tunnelling_percent_of_conductivity": 6}, "structure": {"cell": {"a": 4.561, "c": 24.214}, "sites": [["Tl", "3a", 0, 0, 0], ["Pr", "3b", 0, 0, 0.5], ["Te", "6c", 0, 0, 0.2418]], "relaxed_in": "r²SCAN+rVV10", "starting_structure": "a calculated one from the Materials Project"}, "ground_state": {"method": "r²SCAN+rVV10", "program": "our DFT code", "energy_above_hull_meV_per_atom": 0, "magnetic_order_without_4f_moments": "none"}, "repeats": [{"of": "the phonons' Boltzmann equation", "report": ["Lattice thermal conductivity at 300 K: 1.27 W/(m K), as a mean over directions. phono3py solved the phonons' Boltzmann equation with three-phonon and isotope scattering, and FourPhonon's rates of four-phonon scattering. The force constants were fitted to the forces of VASP's r²SCAN+rVV10 in 108 randomly displaced supercells, with Born charges found by perturbation theory in our DFT code with r²SCAN. VASP repeated the displaced supercells, on our DFT code's structure, and its restoring forces differ by 0.6%. The whole fit was made again, to its forces alone.", "It is 1.34 in the plane of a and b, and 1.15 along c.", "The heat capacity is 1.12 MJ/(m³ K). In displacements as large as classical thermal motion's, the cubic forces are 23% of the harmonic ones. The strongest bonds set that figure, which says little of a loosely held atom. Over all the modes, most of which carry little heat, the phonons' widths are on average 3.3% of their frequencies. Four-phonon collisions make 16% of the scattering of those that carry the heat.", "Half of the heat is carried by phonons below 27 cm⁻¹, and nine tenths below 106, in a spectrum that reaches 161. Half is carried by free paths of over 17 nm, in modes that hold 2.1% of the heat capacity. Half is carried by phonons that are faster than 1.4 km/s, and half by those that live longer than 11 ps. These medians follow whichever modes still carry the heat, so more scattering can raise them.", "It would be 20% higher without four-phonon scattering, the same with one isotope of each element, and 1% lower by relaxation times, which treat every collision as resisting the flow. Tunnelling between modes gives 6% of it, or 0.07 W/(m K), which is left out of the shares of the heat above. Our own correction for the longest sound waves, which phono3py's mesh samples poorly, gives 8% of it. In grains of 100 nm, whose walls scatter every phonon, it is 0.96 W/(m K), or 76% as much. That includes 0.07 W/(m K) of tunnelling, which was calculated again with the walls' scattering added to the modes' widths. Tunnelling isn't calculated again for the mean values without four-phonon scattering and with one isotope of each element, but is held at 0.07 W/(m K).", "The 4f levels of Pr, which scatter phonons in a real crystal, are left out.", "The f projector that our DFT code uses for Pr was set by agreement with VASP, so the two codes aren't wholly independent here.", "Any Born charges are our DFT code's, and the same programs solved the Boltzmann equation for both."], "run_times": {"this_calculation": ["phono3py and FourPhonon, phonon Boltzmann transport with three-phonon scattering and randomly sampled four-phonon processes, after a fit of force constants to given forces (4 atoms, 3,969 three-phonon q-points): 3.5 min on 16 vCPUs (AMD EPYC)."]}}], "notes_on_the_results": {"notes": ["The conductivity would be 22% higher without four-phonon scattering, and 1% lower in the relaxation-time approximation.", "Our own correction for the longest sound waves, which phono3py's mesh samples poorly, gives 8% of the conductivity.", "The grains' walls are taken to scatter every phonon. The conductivity in grains includes 0.07 W/(m K) of tunnelling, which was calculated again with the walls' scattering added to the modes' widths. The values by axis within one grain include tunnelling.", "Tunnelling isn't calculated again for the mean values without four-phonon scattering and with one isotope of each element, but is held at 0.07 W/(m K).", "By the fitted force constants, the lowest optical mode at Γ is 45 cm⁻¹, moving the atoms mostly perpendicular to c, with 65% of its kinetic energy on Tl, 18% on Pr and 16% on Te; and the lowest mode of the waves that double the cell, at q = (0, 1/2, 1), is 31 cm⁻¹, with 62% of its kinetic energy on Tl, 24% on Te and 14% on Pr. Under 40 cm⁻¹ the fit can be off by tens of cm⁻¹, and can hide a weak instability. A mode can be low because its atoms are heavy, so these shares needn't show which atom is held most loosely.", "A separate calculation of its harmonic spectrum, by frozen waves, found no imaginary mode at its own wavevectors.", "The remaining notes are on the crystal's structure and ground state.", "The ground state's band edges weren't searched for again with spin–orbit coupling, so its gap with that may be too wide."]}, "run_times": {"this_property": ["Our DFT code, r²SCAN+rVV10 single point, 66 runs: from 8 s (16 atoms, 2×2×2 k-mesh) to 35 s (32 atoms, 4 k-points) on 4 vCPUs (AMD EPYC), summing to 22 min.", "Our DFT code, r²SCAN+rVV10 single point, 46 runs: from 9 s (28 atoms, 2×2×2 k-mesh) to 32 s (32 atoms, 18 k-points) on 16 vCPUs (AMD EPYC), summing to 11 min.", "Our DFT code, r²SCAN DFPT permittivity and Born charges with their ground state (4 atoms, 108 k-points, 864-point k-mesh for the field's response in a reduced basis, 1,176-point k-mesh for the sum of the electric susceptibility): 2.7 min on 4 vCPUs (AMD EPYC).", "phono3py and FourPhonon, phonon Boltzmann transport with three-phonon scattering and randomly sampled four-phonon processes, after a fit of force constants to given forces (4 atoms, 3,969 three-phonon q-points): 3.0 min on 16 vCPUs (AMD EPYC)."]}}